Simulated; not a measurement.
{"formula": "La3(BO3)S3", "space_group": "P-1", "property": "spin–orbit splittings at the band edges", "method": {"name": "r²SCAN with spin–orbit coupling", "program": "dft", "known_error": "In our tests on 11 semiconductors with no atom heavier than tellurium, r²SCAN's split-off energies were typically 5% under the measured ones (in Carrier and Wei, arXiv:cond-mat/0403409), while its gaps are usually too narrow, and its spin splittings have had only one test against measurement (Sakano et al., arXiv:1205.3005)."}, "notes": ["The bands, and so the gap, were made self-consistent with spin–orbit coupling, with no atom moved.", "The crystal has an inversion, which with time reversal keeps every level twofold, so no band's spins are split.", "Coordinates of k are in the reciprocal axes of the conventional cell.", "The remaining notes are on the crystal's structure and ground state.", "The gap in r²SCAN is typically 20 to 30% too narrow, by our tests."], "structure": {"cell": {"a": 4.195, "b": 7.921, "c": 11.562, "alpha": 90.95, "beta": 91.5, "gamma": 90.68}, "sites": [["La", "2i", 0.2257, 0.2451, 0.0062], ["La", "2i", 0.2286, 0.6304, 0.6747], ["La", "2i", 0.268, 0.1387, 0.6471], ["B", "2i", 0.3913, 0.5578, 0.1508], ["O", "2i", 0.2653, 0.6209, 0.0496], ["O", "2i", 0.2832, 0.4056, 0.1918], ["O", "2i", 0.3349, 0.3671, 0.8019], ["S", "2i", 0.2323, 0.6289, 0.4161], ["S", "2i", 0.254, 0.9378, 0.8621], ["S", "2i", 0.2528, 0.1154, 0.3939]], "relaxed_in": "r²SCAN", "starting_structure": "a guess, made by putting other elements into another crystal's structure, and relaxing or resizing it with learned potentials"}, "values": {"r²SCAN_gap_without_the_coupling_eV": 1.99, "r²SCAN_gap_with_the_coupling_eV": 1.98, "valence_top_at": "Γ", "conduction_bottom_at": "zone-boundary point k = (0, 0, 0.5)", "valence_spin_splitting_meV": 0, "valence_spin_splitting_coefficient_α_eV_Å": 0, "conduction_spin_splitting_meV": 0, "conduction_spin_splitting_coefficient_α_eV_Å": 0}, "ground_state": {"method": "r²SCAN", "program": "dft", "energy_above_hull_meV_per_atom": 0, "magnetic_order": "none"}, "notes_on_the_results": {"notes": ["Without the coupling, neither edge is a threefold level that lies clear of the other bands, so no split-off energy is given."]}, "run_times": {"this_property": ["r²SCAN+SOC single point with band energies (20 atoms, 24 k-points, with a search for the band edges over many further k-points): 29 s on 16 vCPUs (AMD EPYC)."]}}